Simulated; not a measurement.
{"formula": "Ca3AuZn2", "space_group": "P4/mmm", "property": "electric field gradients and quadrupole couplings", "method": {"name": "r²SCAN", "program": "dft", "known_error": "These runs use's own PAW data, which differ from the ground state's."}, "notes": ["The gradients are for atoms at rest. Vzz is the tensor's principal value of largest size. A coupling is the size of eQVzz/h, for the isotope's tabulated quadrupole moment Q (Stone, IAEA, INDC(NDS)-0833, 2021). A site's number counts its element's sites in the structure's order.", "Spin–orbit coupling is left out, which can move the gradients at and beside Au. In our tests it moved some heavy elements' by next to nothing, and Bi's in Bi₂Se₃ by over half."], "caution": "Some of these results are doubtful; see the notes after them.", "values": {"sites": {"Ca1": {"Vzz_1e21_V_per_m2": 0.1, "asymmetry": 0.0, "isotope": "43Ca", "quadrupole_coupling_size_MHz": 0.103, "highest_NQR_line_MHz": 0.022}, "Ca2": {"Vzz_1e21_V_per_m2": 0.09, "asymmetry": 0.0, "isotope": "43Ca", "quadrupole_coupling_size_MHz": 0.092, "highest_NQR_line_MHz": 0.02}, "Au": {"Vzz_1e21_V_per_m2": -5.8, "asymmetry": 0.0, "Vzz_axis": "along c", "isotope": "197Au", "quadrupole_coupling_size_MHz": 76.7, "highest_NQR_line_MHz": 38.4}, "Zn": {"Vzz_1e21_V_per_m2": null}}}, "structure": {"cell": {"a": 3.646, "c": 10.844}, "sites": [["Ca", "1a", 0, 0, 0], ["Ca", "2g", 0, 0, 0.3374], ["Au", "1d", 0.5, 0.5, 0.5], ["Zn", "2h", 0.5, 0.5, 0.1649]], "relaxed_in": "r²SCAN", "starting_structure": "a calculated one from the Alexandria database"}, "ground_state": {"method": "r²SCAN", "program": "dft", "energy_above_hull_meV_per_atom": 60, "magnetic_order": "none"}, "notes_on_the_results": {"notes": ["In 10²¹ V/m², Vzz comes out as +0.27 (asymmetry 0.00) at Zn. That isn't given as a value, since it changes much with the k-points.", "By Löwdin's projections in the DFT code, Au's d orbitals hold 9.71 electrons, and dxy + dx²−y² − (dxz + dyz)/2 − dz² is 0.00, with z along the axis of Vzz. These counts move charge from anions to cations, so they compare only between sites with like neighbours, and to about 0.03 electron. A positive imbalance makes Vzz more positive, but uneven p orbitals, which aren't counted, often outweigh it.", "The gradient at Au is less sure than the known error says. Those of linear gold(I) were 11 to 38% too small, and those of square-planar gold(III) up to 1.9 mm/s off, most of all where the measured one is near zero.", "At Ca1 and Ca2, a coarser mesh of k-points may change the gradient by up to a quarter, or by 0.04 × 10²¹ V/m² where it is small."]}, "run_times": {"this_property": ["r²SCAN single point with electric field gradients (6 atoms, 2,890 k-points): 62 s on 4 vCPUs (Intel Xeon).", "r²SCAN single point with electric field gradients on a coarser k-mesh as a check (6 atoms, 1,296 k-points): 14 s on 4 vCPUs (Intel Xeon).", "r²SCAN single point (6 atoms, 588 k-points): 13 s on 4 vCPUs (AMD EPYC).", "Together these used 5.9 vCPU-minutes."]}}